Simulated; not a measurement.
{"formula": "CuNiCr4Se8", "space_group": "F-43m", "property": "magnetic ground state among collinear orders", "method": {"name": "r²SCAN", "program": "dft", "known_error": "On metals of V to Ni other than oxides and halides in our tests, it told rightly whether a magnet has a net moment or is an antiferromagnet in 82 of 96, made strong magnets' net moments 14% too large on average, and gave moments to 13 of 22 that have no magnetic order. Its competing phases and elements may have used one too. Put on one zero, their energies agreed within 0.13 meV per atom in nine of ten, but about one magnetic run in fifty ended in another state."}, "notes": ["The moments are spins alone, and a site's is that within a sphere whose radius is about 0.4 of its atom's shortest bond.", "A label such as Se1 counts that element's sites, in the structure's order.", "The polarisation is averaged over about 0.1 eV.", "Moments that are too large can reverse the polarisation's sign, as they do in iron.", "In our tests r²SCAN made most magnetic metals' net moments too large, a few by over half. A weak moment can be several times too large, and even a large one may not be real.", "Without a U, r²SCAN can turn an insulating sulfide or selenide with moments into a metal, as r²SCAN did GaV₄S₈ in our tests, though most such metals had no gap in HSE06 either."], "caution": "Some of these results are doubtful; see the notes after them.", "values": {"magnetic_order": "ferrimagnetic", "kind_of_order_is_decided_in_this_method": true, "net_moment_μB_per_formula_unit": 9.32, "magnetisation_T": 0.39, "site_moments_μB": {"Cu": -0.14, "Ni": -1.22, "Cr": 2.84, "Se1": -0.16, "Se2": -0.15}, "spin_polarisation_at_fermi_level_percent": 61, "list_of_orders": [{"order": "the ground state's order (spins opposed in none of the Cr–Cr pairs at 3.64 Å, none at 3.69 Å and all of the Cr–Ni pairs at 4.30 Å)", "energy_meV_per_magnetic_atom": 0}, {"order": "spins opposed in none of the Cr–Cr pairs at 3.64 Å, 2/3 at 3.69 Å and 2/3 of the Cr–Ni pairs at 4.30 Å", "energy_meV_per_magnetic_atom": 34}, {"order": "spins opposed in 2/3 of the Cr–Cr pairs at 3.64 Å, none at 3.69 Å and half of the Cr–Ni pairs at 4.30 Å", "energy_meV_per_magnetic_atom": 48}]}, "structure": {"cell": {"a": 10.362}, "sites": [["Cu", "4a", 0, 0, 0], ["Ni", "4c", 0.25, 0.25, 0.25], ["Cr", "16e", 0.6259, 0.6259, 0.6259], ["Se", "16e", 0.3811, 0.3811, 0.3811], ["Se", "16e", 0.8676, 0.8676, 0.8676]], "relaxed_in": "r²SCAN", "starting_structure": "a calculated one from the Materials Project"}, "ground_state": {"method": "r²SCAN", "program": "dft", "energy_above_hull_meV_per_atom": 2}, "notes_on_the_results": {"notes": ["By their coarse meshes of k-points, the list's energies can be several meV off.", "Spins are parallel out to 3.69 Å, and opposed in all of the Cr–Ni pairs at 4.30 Å.", "This is the lowest state found from ten collinear starts. The list's distances and energies, per Ni or Cr atom, are from rougher runs with fewer k-points, on the structure relaxed from parallel spins. Some spins of a parallel start turned over by themselves, so there is no relaxed parallel state to compare with. The list leaves out further states, from +50 up."]}}